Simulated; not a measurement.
{"formula": "AuOsBr6", "space_group": "C2/m", "property": "band gap", "method": {"name": "HSE06, without phonons or spin–orbit coupling", "program": "dft", "known_error": "In our one test on a magnet of a 4d or 5d metal HSE06's gap was about 2 eV wider than the measured one, and in 44 magnetic insulators of 3d metals it missed by 0.7 eV on average."}, "notes": ["Whether the gap is direct is judged in the zone of the magnetic cell, which is 4 times as large as the crystal's primitive cell and folds its bands.", "Spin–orbit coupling, which is left out, may change this gap.", "The remaining notes are on the crystal's structure and ground state.", "The magnetic orders were compared without spin–orbit coupling, which is strong on Os, and can change which is lowest.", "r²SCAN+rVV10 can choose the wrong magnetic order, or give one to a crystal that really has none."], "caution": "The crystal's structure or ground state is in some doubt; see the notes after the results.", "values": {"band_gap_eV": 1.27, "gap_type": "indirect", "least_direct_gap_eV": 1.31, "band_gap_with_spin_orbit_eV": null}, "structure": {"cell": {"a": 6.825, "b": 10.77, "c": 6.763, "beta": 113.48}, "sites": [["Au", "2a", 0, 0, 0], ["Os", "2d", 0, 0.5, 0.5], ["Br", "4i", 0.2855, 0, 0.7127], ["Br", "8j", 0.2419, 0.3394, 0.7458]], "relaxed_in": "r²SCAN+rVV10", "starting_structure": "a calculated one from the Alexandria database"}, "ground_state": {"method": "r²SCAN+rVV10", "program": "dft", "energy_above_hull_meV_per_atom": 18, "band_gap_eV": 0.48, "band_gap_with_spin_orbit_eV": 0.43, "magnetic_order": "antiferromagnetic"}, "notes_on_the_results": {"notes": ["HSE06 with spin–orbit coupling isn't set up here for magnets. The change that the coupling makes in r²SCAN+rVV10 would leave a gap of 1.22 eV, but what it does to this partly filled shell there needn't hold in HSE06.", "The remaining notes are on the crystal's structure and ground state.", "In its magnetic order, a distortion shifts atoms by up to 0.02 Å, which is averaged out in the structure that is given.", "The ground state's band edges weren't searched for again with spin–orbit coupling, so its gap with that may be too wide."]}, "run_times": {"this_property": ["HSE06 single point with band energies (32 atoms, 8 k-points, bands at 8 k-points, spin-polarised): 3.2 min on 32 vCPUs (Intel Xeon)."]}}